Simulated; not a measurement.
{"formula": "Sr5ZrTi4O15", "space_group": "P4/mmm", "property": "refractive index and optical absorption", "method": {"name": "r²SCAN by independent particles, moved to HSE06's gap, without excitons, local fields, phonons or spin–orbit coupling", "program": "dft", "known_error": "In our tests on 54 crystals with direct gaps over 1.2 eV, it missed the refractive index measured below the gap by 3% on average, while Abbe numbers were about a quarter too high, and absorption near the edge was often only half the measured."}, "notes": ["The onsets share the error of HSE06's gap. In our tests on 25 oxides of early transition metals to which it gave 2 to 4 eV, HSE06 missed the measured gap, mostly an edge of absorption, by 0.4 eV on average, and was usually too wide.", "The remaining notes are on the crystal's structure and ground state.", "The gap in r²SCAN is typically 20 to 30% too narrow, by our tests."], "caution": "The crystal's structure or ground state is in some doubt; see the notes after the results.", "values": {"refractive_index_at_long_wavelengths": 2.16, "electronic_permittivity": 4.68, "refractive_index_at_589_nm": 2.24, "refractive_index_at_589_nm_by_polarisation": {"across c": 2.23, "along c": 2.25}, "birefringence_at_long_wavelengths": 0.012, "birefringence_at_589_nm": 0.012, "abbe_number": 21, "onset_of_direct_absorption_at_1_per_μm_eV": 3.82, "onset_above_band_gap_eV": 0.51, "onset_of_direct_absorption_at_10_per_μm_eV": 4.17, "direct_absorption_at_589_nm_per_μm": 0, "efficiency_of_an_ideal_solar_cell_0.5_μm_thick_by_direct_absorption_percent": 0.2}, "structure": {"cell": {"a": 3.969, "c": 19.724}, "sites": [["Sr", "1a", 0, 0, 0], ["Sr", "2g", 0, 0, 0.1958], ["Sr", "2g", 0, 0, 0.3911], ["Zr", "1d", 0.5, 0.5, 0.5], ["Ti", "2h", 0.5, 0.5, 0.0982], ["Ti", "2h", 0.5, 0.5, 0.2949], ["O", "1c", 0.5, 0.5, 0], ["O", "2e", 0, 0.5, 0.5], ["O", "2h", 0.5, 0.5, 0.1962], ["O", "2h", 0.5, 0.5, 0.3923], ["O", "4i", 0, 0.5, 0.0981], ["O", "4i", 0, 0.5, 0.2947]], "relaxed_in": "r²SCAN", "starting_structure": "a calculated one from the Materials Project"}, "ground_state": {"method": "r²SCAN", "program": "dft", "energy_above_hull_meV_per_atom": 29, "magnetic_order": "none"}, "notes_on_the_results": {"notes": ["Every transition is moved up by 1.16 eV, which makes the least direct gap 3.66 eV, as in HSE06. The band gap in HSE06 is 3.31 eV, and without phonons nothing is absorbed between the two. The calculated cell is nearly 5 copies of a smaller one, whose bands it folds together, so the least direct gap here may be an indirect gap of that smaller cell.", "The transition across r²SCAN's least direct gap, at Γ in this cell's folded zone, is weak: its Kane energy 2|p|²/m is 0.04 eV, as a mean over polarisations (0.06 across c and 0.00 along c). Several states lie at each end, and the Kane energy is summed over those at one end. The first transition at that point whose mean Kane energy is 1 eV or more lies 0.16 eV higher.", "Some polarisation reaches 1 per μm at 3.80 eV, and at 3.89 eV all of them do, a spread of 0.09 eV. By axis, it is first reached at 3.80 eV across c and 3.89 eV along c.", "Up to 11 eV, the mean ε₂, smoothed by 0.1 eV, has peaks of 6.9 at 5.8 eV and 4.8 at 8.8 eV.", "The remaining notes are on the crystal's structure and ground state.", "Another structure of this formula, one from the Materials Project in space group R-3m, lies 14 meV per atom below the crystal."]}, "run_times": {"this_property": ["HSE06 single point with band energies (25 atoms, 36 k-points, bands at 3 k-points): 27 s on 16 vCPUs (AMD EPYC).", "r²SCAN single point with independent-particle optics (25 atoms, 50 k-points, 220 bands, k·p interpolation between the k-points): 2.2 min on 4 vCPUs (AMD EPYC).", "r²SCAN single point with independent-particle optics (25 atoms, 50 k-points, 1 k-point for the optics, 85 empty bands): 30 s on 4 vCPUs (AMD EPYC).", "Together these used 18 vCPU-minutes."]}}